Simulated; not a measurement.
{"formula": "Y3Mg3PdPt2", "space_group": "P-62m", "property": "Bader charges", "method": {"name": "r²SCAN, with Bader's analysis of the density", "program": "our DFT code", "known_error": "In our tests on over 100 crystals, our DFT code's and VASP's mean charges of an element differed by 0.01 e in the median, and by about 0.3 e at most, in perchlorates, where our DFT code's match a calculation with all the electrons."}, "notes": ["A Bader charge is not an oxidation state: in a salt it's usually smaller, and in an alloy it also counts how the atoms share the space.", "Our own script averages the atoms' charges, and gives any maximum of the density on a bond between two like atoms of a non-metal or metalloid to those atoms.", "Electrons between the atoms, as in an electride, count as an atom's unless the density has a maximum there.", "The values leave out spin–orbit coupling."], "structure": {"cell": {"a": 7.43, "c": 4.013}, "sites": [["Y", "3f", 0.415, 0, 0], ["Mg", "3g", 0.7548, 0, 0.5], ["Pd", "1a", 0, 0, 0], ["Pt", "2d", "1/3", "2/3", 0.5]], "relaxed_in": "r²SCAN", "starting_structure": "a calculated one from the Open Quantum Materials Database"}, "values": {"mean_charges_e": {"Y": 1.65, "Mg": 1.39, "Pd": -3.3, "Pt": -2.9}, "mean_basin_volumes_Å3": {"Y": 16.5, "Mg": 7.6, "Pd": 42.2, "Pt": 38.7}}, "ground_state": {"method": "r²SCAN", "program": "our DFT code", "energy_above_hull_meV_per_atom": 2, "magnetic_order": "none"}, "run_times": {"this_property": ["Our DFT code, r²SCAN single point with Bader charges (9 atoms, 588 k-points): 31 s on 4 vCPUs (AMD EPYC)."]}}